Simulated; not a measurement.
{"formula": "MoNi2Pt6", "space_group": "C2/m", "property": "relaxed structure and formation energy", "method": {"name": "r²SCAN", "program": "dft", "known_error": "On alloys and other crystals with few anions or none in our tests, it missed measured formation enthalpies by 0.05 eV per atom and volumes by 1.5% on average. Its competing phases and elements may have used any of our builds. Put on one zero, their energies agreed within 0.13 meV per atom in nine of ten, but about one magnetic run in fifty ended in another state."}, "notes": ["A learned potential took the relaxation's first steps, and DFT finished it. No distortion of lower symmetry was looked for, except any that an order of spins or orbitals brings, so the crystal may be unstable against one.", "The values with spin–orbit coupling rest on a further run, with no atom moved. All the others leave it out.", "The hull is built from a list of measured and predicted phases of these elements, in the same method. Most of those were relaxed by a learned potential and then loosely by DFT, which in a few left the potential's cell as it was.", "In our tests the cohesive energies of 22 transition metals missed by 0.4 eV per atom on average, and a compound carries its elements' errors in proportion.", "The states at the Fermi level are averaged over about 0.1 eV.", "A label such as Pt1 counts that element's sites, in the structure's order.", "The formation energy is relative to bcc Mo, ferromagnetic fcc Ni and fcc Pt.", "Our list of phases has no other structure of this formula, so none was compared."], "structure": {"cell": {"a": 8.628, "b": 3.827, "c": 8.2, "beta": 108.62}, "sites": [["Mo", "2a", 0, 0, 0], ["Ni", "4i", 0.3416, 0, 0.7859], ["Pt", "4i", 0.002, 0, 0.678], ["Pt", "4i", 0.3319, 0, 0.4444], ["Pt", "4i", 0.3341, 0, 0.1061]], "relaxed_in": "r²SCAN", "before_relaxation": {"source": "a calculated one from the Alexandria database", "space_group": "C2/m", "cell": {"a": 8.705, "b": 3.864, "c": 8.275, "beta": 108.55}, "sites": [["Mo", "2a", 0, 0, 0], ["Ni", "4i", 0.3413, 0, 0.7856], ["Pt", "4i", 0.0016, 0, 0.6778], ["Pt", "4i", 0.332, 0, 0.4443], ["Pt", "4i", 0.3341, 0, 0.1061]]}}, "values": {"formation_energy_eV_per_atom": -0.173, "energy_above_hull_meV_per_atom": 40, "cohesive_energy_eV_per_atom": 5.62, "band_gap_eV": 0.0, "states_at_fermi_level_per_eV_per_atom": 0.87, "unenhanced_sommerfeld_coefficient_mJ_per_K2_per_mol_of_atoms": 2.05, "density_g_per_cm3": 17.91, "volume_Å3_per_atom": 14.25, "magnetic_order": "none", "formation_energy_with_spin_orbit_eV_per_atom": -0.166, "band_gap_with_spin_orbit_eV": 0.0, "states_at_fermi_level_with_spin_orbit_per_eV_per_atom": 0.84, "dimensions_of_bonding": 3, "is_polar": false, "nearest_neighbours_Å": {"Mo–Pt": 2.65, "Ni–Pt": 2.65, "Pt–Pt": 2.68}, "neighbours": {"Mo": "8 Pt (2 at 2.65, 4 at 2.69 and 2 at 2.73 Å) and 4 Ni at 2.66 Å [cuboctahedron]", "Ni": "10 Pt at 2.65 to 2.78 Å and 2 Mo at 2.66 Å [cuboctahedron]", "Pt1": "1 Mo at 2.65 Å, 3 Ni (2 at 2.67 and 1 at 2.78 Å) and 8 Pt at 2.68 to 2.91 Å [cuboctahedron]", "Pt2": "9 Pt at 2.70 to 2.78 Å and 3 Ni at 2.77 Å [cuboctahedron]", "Pt3": "4 Ni (2 at 2.65 and 2 at 2.76 Å), 5 Pt (4 at 2.68 and 1 at 2.78 Å) and 3 Mo (2 at 2.69 and 1 at 2.73 Å) [cuboctahedron]"}, "shortest_distances_of_other_pairs_Å": {"Ni–Ni": 3.7, "Mo–Mo": 3.83}, "lowest_mixture_of_other_formulas": [{"formula": "MoPt4", "space_group": "I4/m", "share_of_atoms": 0.556, "formation_energy_eV_per_atom": -0.279, "structure_is_by_analogy": true}, {"formula": "NiPt", "space_group": "P4/mmm", "share_of_atoms": 0.444, "formation_energy_eV_per_atom": -0.132, "structure_is_from": "the Materials Project"}], "energy_above_that_mixture_meV_per_atom": 40}, "notes_on_the_results": {"notes": ["No lower state came from starting with parallel or opposed spins."]}, "run_times": {"relaxation_and_ground_state": ["The learned potential PET-OMat, first guess at the structure, which DFT may not use (9 atoms): 11 s on 4 vCPUs (AMD EPYC).", "r²SCAN single point, 3 runs (9 atoms): from 16 s (400 k-points, light settings) to 18 s (384 k-points, light settings) on 4 vCPUs (AMD EPYC), summing to 51 s.", "r²SCAN single point, 18 runs: from 11 s (9 atoms, 400 k-points, spin-polarised, light settings) to 52 s (18 atoms, 192 k-points, spin-polarised, light settings) on 16 vCPUs (AMD EPYC), summing to 6.4 min.", "r²SCAN relaxation (9 atoms, 300 k-points, 5 steps): 13 s on 16 vCPUs (AMD EPYC).", "r²SCAN single point with band energies (9 atoms, 400 k-points, bands at 482 k-points): 10 s on 16 vCPUs (AMD EPYC).", "r²SCAN single point with density of states (9 atoms, 144 k-points, 1,152-point k-mesh for the density of states): 14 s on 16 vCPUs (AMD EPYC).", "r²SCAN+SOC single point with density of states (9 atoms, 144 k-points, 1,152-point k-mesh for the density of states): 43 s on 16 vCPUs (AMD EPYC).", "Together these used 2.1 vCPU-hours."]}}